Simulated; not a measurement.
{"formula": "Sr2CeNpN4", "space_group": "P2/m", "property": "magnetic ground state among collinear orders", "method": {"name": "r²SCAN", "program": "dft", "known_error": "On compounds of Ce, Yb and the actinides in our tests, it told rightly whether a magnet has a net moment or is an antiferromagnet in 29 of 41, and gave moments to 30 of 43 that have no magnetic order."}, "notes": ["The moments are spins alone, and a site's is that within a sphere whose radius is about 0.4 of its atom's shortest bond.", "A label such as N1 counts that element's sites, in the structure's order.", "The values with spin–orbit coupling rest on a further run, with no atom moved and the spins started along c. All the others leave it out. A small change in an actinide's spin doesn't show that the coupling matters little.", "A partly filled 5f shell has several states in r²SCAN, and a calculation can end in one that is up to 0.1 eV per atom above the lowest, with another gap and another ranking of the magnetic orders.", "The moments on neptunium are the spins alone, without the orbital moment, which opposes the spin and is usually as large or larger. The real moments on neptunium, and their order, may be quite different, or they may vanish.", "r²SCAN puts the filled 5f levels of neptunium too high and the empty ones too low, so the real gap may be much wider than r²SCAN's.", "The ground state's two gaps alone don't show whether spin–orbit coupling has inverted the bands."], "caution": "Some of these results are doubtful; see the notes after them.", "values": {"magnetic_order": "ferromagnetic", "kind_of_order_is_decided_in_this_method": true, "net_moment_μB_per_formula_unit": 3.0, "magnetisation_T": 0.26, "site_moments_μB": {"Ce": 0.1, "Np": 2.65, "N1": -0.05, "N2": -0.08}, "with_spin_orbit": {"sizes_of_spin_moments_μB": {"Np": 2.47}, "net_spin_moment_μB_per_formula_unit": 2.84}, "without_it_on_the_same_k_points": {"sizes_of_spin_moments_μB": {"Np": 2.65}, "net_spin_moment_μB_per_formula_unit": 3.0}, "list_of_orders": [{"order": "spins opposed in none of the Np–Np pairs at 3.61 Å, half at 6.26 Å and none at 6.33 Å", "energy_meV_per_magnetic_atom": -2.4}, {"order": "spins opposed in none of the Np–Np pairs at 3.61 Å, all at 6.26 Å and none at 6.33 Å", "energy_meV_per_magnetic_atom": -0.9}, {"order": "spins opposed in none of the Np–Np pairs at 3.61 Å, all at 6.26 Å and half at 6.33 Å", "energy_meV_per_magnetic_atom": -0.8}, {"order": "spins opposed in none of the Np–Np pairs at 3.61 Å, all at 6.26 Å and all at 6.33 Å", "energy_meV_per_magnetic_atom": -0.4}, {"order": "parallel spins", "energy_meV_per_magnetic_atom": 0}, {"order": "spins opposed in all of the Np–Np pairs at 3.61 Å, all at 6.26 Å and all at 6.33 Å", "energy_meV_per_magnetic_atom": 12.5}]}, "structure": {"cell": {"a": 6.266, "b": 3.621, "c": 6.325, "beta": 109.19}, "sites": [["Sr", "1a", 0, 0, 0], ["Sr", "1e", 0.5, 0.5, 0], ["Ce", "1f", 0, 0.5, 0.5], ["Np", "1g", 0.5, 0, 0.5], ["N", "2m", 0.2396, 0, 0.705], ["N", "2n", 0.2692, 0.5, 0.2952]], "relaxed_in": "r²SCAN", "starting_structure": "a calculated one from the Alexandria database"}, "ground_state": {"method": "r²SCAN", "program": "dft", "energy_above_hull_meV_per_atom": 0}, "notes_on_the_results": {"notes": ["By their coarse meshes of k-points, the list's energies can be several meV off.", "This is the lowest state found from 12 collinear starts. The list's distances and energies, per Np, are from rougher runs with fewer k-points, on the structure relaxed from parallel spins. With the two compared states relaxed and with the full k-points, the best other state lies 1.4 meV per Np higher. The list leaves out further states, from +39 up."]}}